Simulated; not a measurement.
{"formula": "Ru5Ir3", "space_group": "Cmmm", "property": "relaxed structure and formation energy", "method": {"name": "r²SCAN", "program": "dft", "known_error": "On alloys and other crystals with few anions or none in our tests, it missed measured formation enthalpies by 0.05 eV per atom and volumes by 1.5% on average. Its competing phases and elements may have used any of our builds. Put on one zero, their energies agreed within 0.13 meV per atom in nine of ten, but about one magnetic run in fifty ended in another state."}, "notes": ["A learned potential took the relaxation's first steps, and DFT finished it. No distortion of lower symmetry was looked for, except any that an order of spins or orbitals brings, so the crystal may be unstable against one.", "The values with spin–orbit coupling rest on a further run, with no atom moved. All the others leave it out.", "The hull is built from a list of measured and predicted phases of these elements, in the same method. Most of those were relaxed by a learned potential and then loosely by DFT, which in a few left the potential's cell as it was.", "In our tests the cohesive energies of 22 transition metals missed by 0.4 eV per atom on average, and a compound carries its elements' errors in proportion.", "The states at the Fermi level are averaged over about 0.1 eV.", "A label such as Ru1 counts that element's sites, in the structure's order.", "The formation energy is relative to hcp Ru and fcc Ir.", "Our list of phases has no other structure of this formula, so none was compared."], "structure": {"cell": {"a": 7.606, "b": 7.619, "c": 3.802}, "sites": [["Ru", "2a", 0, 0, 0], ["Ru", "4e", 0.25, 0.25, 0], ["Ru", "4j", 0, 0.2484, 0.5], ["Ir", "2b", 0.5, 0, 0], ["Ir", "4h", 0.2489, 0, 0.5]], "relaxed_in": "r²SCAN", "before_relaxation": {"source": "a calculated one from the Alexandria database", "space_group": "Cmmm", "cell": {"a": 7.651, "b": 7.657, "c": 3.857}, "sites": [["Ru", "2a", 0, 0, 0], ["Ru", "4e", 0.25, 0.25, 0], ["Ru", "4j", 0, 0.2487, 0.5], ["Ir", "2b", 0.5, 0, 0], ["Ir", "4h", 0.2491, 0, 0.5]]}}, "values": {"formation_energy_eV_per_atom": -0.005, "energy_above_hull_meV_per_atom": 51, "cohesive_energy_eV_per_atom": 6.61, "band_gap_eV": 0.0, "states_at_fermi_level_per_eV_per_atom": 0.86, "unenhanced_sommerfeld_coefficient_mJ_per_K2_per_mol_of_atoms": 2.02, "density_g_per_cm3": 16.31, "volume_Å3_per_atom": 13.77, "magnetic_order": "none", "formation_energy_with_spin_orbit_eV_per_atom": -0.01, "band_gap_with_spin_orbit_eV": 0.0, "states_at_fermi_level_with_spin_orbit_per_eV_per_atom": 0.87, "dimensions_of_bonding": 3, "is_polar": false, "nearest_neighbours_Å": {"Ru–Ir": 2.68, "Ru–Ru": 2.68}, "neighbours": {"Ru1": "8 Ru (4 at 2.68 and 4 at 2.69 Å) and 4 Ir at 2.68 Å [cuboctahedron]", "Ru2": "6 Ru at 2.69 Å and 6 Ir at 2.69 Å [cuboctahedron]", "Ru3": "6 Ir (2 at 2.68, 2 at 2.70 and 2 at 2.71 Å) and 6 Ru (2 at 2.68 and 4 at 2.69 Å) [cuboctahedron]", "Ir1": "8 Ru (4 at 2.69 and 4 at 2.70 Å) and 4 Ir at 2.69 Å [cuboctahedron]", "Ir2": "10 Ru (4 at 2.68, 4 at 2.69 and 2 at 2.71 Å) and 2 Ir at 2.69 Å [cuboctahedron]"}, "lowest_mixture_of_other_formulas": [{"formula": "Ru2Ir", "space_group": "Cmcm", "share_of_atoms": 0.75, "formation_energy_eV_per_atom": -0.057, "structure_is_from": "Alexandria"}, {"formula": "RuIr", "space_group": "Pmma", "share_of_atoms": 0.25, "formation_energy_eV_per_atom": -0.052, "structure_is_from": "our own calculations"}], "energy_above_that_mixture_meV_per_atom": 51}, "notes_on_the_results": {"notes": ["No lower state came from starting with parallel or opposed spins."]}, "run_times": {"relaxation_and_ground_state": ["The learned potential PET-MAD, first guess at the structure, which DFT may not use (8 atoms): 8 s on 4 vCPUs (AMD EPYC).", "r²SCAN single point, 19 runs (8 atoms): from 8 s (300 k-points, light settings) to 40 s (300 k-points, spin-polarised, light settings) on 4 vCPUs (Intel Xeon), summing to 6.8 min.", "r²SCAN single point (16 atoms, 150 k-points, spin-polarised, light settings): 24 s on 16 vCPUs (Intel Xeon).", "r²SCAN relaxation, 2 runs (8 atoms): 11 s (800 k-points, 4 steps) and 12 s (350 k-points, 5 steps) on 16 vCPUs (Intel Xeon).", "r²SCAN single point with band energies (8 atoms, 384 k-points, bands at 283 k-points): 5 s on 16 vCPUs (AMD EPYC).", "r²SCAN single point with density of states (8 atoms, 216 k-points, 1,728-point k-mesh for the density of states): 9 s on 16 vCPUs (Intel Xeon).", "r²SCAN+SOC single point with density of states (8 atoms, 216 k-points, 1,728-point k-mesh for the density of states): 36 s on 16 vCPUs (Intel Xeon).", "Together these used 53 vCPU-minutes."]}}